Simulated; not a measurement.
{"formula": "Ag2HgGeSe2S2", "space_group": "Fmm2", "property": "surface energy and band edges", "of": {"face": "(1 1 1)", "terminations": ["Hg, with S at 0.80 Å beneath it as cut", "Se, with Ag at 0.42 Å beneath it as cut"]}, "method": {"name": "r²SCAN+rVV10 on a slab", "program": "dft"}, "notes": ["The cut breaks 2.6 Ag–S (2.50 Å), 2.6 Ag–Se (2.64 Å), 2.6 Hg–S (2.63 Å) and 2.6 Hg–Se (2.65 Å) bonds per nm², for the two new faces together.", "The slab's two sides differ, so its energy and stress are their means, and any pair of numbers is in the order of the terminations.", "The slab is bare and stoichiometric. A learned potential (PET-OMat) chose its cut.", "The values leave out spin–orbit coupling.", "The remaining notes are on the crystal's structure and ground state.", "r²SCAN+rVV10 puts Cu's and Ag's filled d levels too high, so such a compound's gap is typically 0.6 to 1.1 eV too narrow, and can close."], "caution": "Some of these results are doubtful; see the notes after them.", "structure": {"cell": {"a": 8.003, "b": 8.258, "c": 11.81}, "sites": [["Ag", "8b", 0.25, 0.25, 0], ["Hg", "4a", 0, 0, 0.2383], ["Ge", "4a", 0, 0, 0.7311], ["Se", "8c", 0, 0.2259, 0.855], ["S", "8d", 0.2241, 0, 0.6176]], "relaxed_in": "r²SCAN+rVV10", "starting_structure": "a calculated one from the Open Quantum Materials Database", "slab": {"atoms": 64, "thickness_A": 20.7, "surface_cell": {"a": 7.21, "b": 10.77, "gamma": 76.7}}}, "values": {"mean_surface_energy_J_per_m2": null, "ionisation_energy_eV": null, "electron_affinity_eV": null}, "ground_state": {"method": "r²SCAN+rVV10", "program": "dft", "energy_above_hull_meV_per_atom": 28, "magnetic_order": "none"}, "notes_on_the_results": {"notes": ["As cut, the slab seems to have an electric field inside, from a polar cut or from charge that passes between its sides, and it wasn't relaxed. Another termination of this face needn't have one. Such a field tilts a slab's levels, and makes its energy depend on its thickness. So its figures are unreliable, and none is given as a value."], "on_the_method": {"known_error": "None applies, since it gives no value."}}, "run_times": {"this_property": ["The learned potential PET-OMat, first guess at the structure, which DFT may not use (8 atoms): 9 s on 4 vCPUs (AMD EPYC).", "The learned potential PET-OMat, screening and relaxations of candidate slabs, 4 runs (at most 128 atoms): from 59 s (1 face) to 5.9 min (13 faces) on 16 vCPUs (AMD EPYC), summing to 10 min.", "r²SCAN+rVV10 single point, 24 runs: from 16 s (48 atoms, 4 k-points, cell with vacuum) to 6.8 min (96 atoms, 28 k-points, cell with vacuum) on 16 vCPUs, summing to 42 min.", "r²SCAN+rVV10 single point, 3 runs: from 16 s (8 atoms, 150 k-points) to 51 s (16 atoms, 88 k-points) on 4 vCPUs (AMD EPYC), summing to 1.7 min.", "r²SCAN+rVV10 relaxation in a fixed cell, 5 runs (cell with vacuum): from 56 s (32 atoms, 12 k-points, 7 steps) to 3.2 min (80 atoms, 6 k-points, 7 steps) on 16 vCPUs (AMD EPYC), summing to 10 min.", "r²SCAN+rVV10 single point with band energies, 2 runs (cell with vacuum): 2.0 min (48 atoms, 16 k-points, bands at 16 k-points) and 4.0 min (80 atoms, 12 k-points, bands at 14 k-points) on 16 vCPUs (AMD EPYC).", "r²SCAN+rVV10 single point with band energies, 2 runs (8 atoms, bands at 1 k-point): 12 s (5×5×5 k-mesh) and 14 s (75 k-points) on 4 vCPUs (AMD EPYC).", "HSE06 single point with band energies, 2 runs (8 atoms, 75 k-points): 28 s (bands at 1 k-point) and 46 s (bands at 4 k-points) on 16 vCPUs (AMD EPYC).", "HSE06 single point (8 atoms, 75 k-points): 56 s on 16 vCPUs (Intel Xeon).", "HSE06 single point (48 atoms, 4 k-points, cell with vacuum): 23 min on 32 vCPUs (AMD EPYC).", "Together these used 31 vCPU-hours.", "These runs were for 6 cuts of its faces together."]}}